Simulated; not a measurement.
{"formula": "BaZnGa", "space_group": "Imm2", "property": "electric field gradients and quadrupole couplings", "method": {"name": "r²SCAN", "program": "dft", "known_error": "In our tests on 74 crystals, 83 quadrupole couplings of various elements lay typically 10% from the measured ones, and within 25% four times in five, though small ones can be far off."}, "notes": ["The gradients are for atoms at rest. Vzz is the tensor's principal value of largest size. A coupling is the size of eQVzz/h, for the isotope's tabulated quadrupole moment Q (Stone, IAEA, INDC(NDS)-0833, 2021). A site's number counts its element's sites in the structure's order."], "caution": "Some of these results are doubtful; see the notes after them.", "structure": {"cell": {"a": 4.808, "b": 8.16, "c": 8.046}, "sites": [["Ba", "2a", 0, 0, 0], ["Ba", "2b", 0, 0.5, 0.0919], ["Zn", "4d", 0, 0.2001, 0.3842], ["Ga", "4d", 0, 0.3242, 0.7181]], "relaxed_in": "r²SCAN", "starting_structure": "a calculated one from the Alexandria database"}, "values": {"sites": {"Ba1": {"Vzz_1e21_V_per_m2": 7.44, "asymmetry": 0.34, "isotope": "137Ba", "quadrupole_coupling_size_MHz": 42.5, "highest_NQR_line_MHz": 21.6}, "Ba2": {"Vzz_1e21_V_per_m2": -6.81, "asymmetry": 0.47, "isotope": "137Ba", "quadrupole_coupling_size_MHz": 38.9, "highest_NQR_line_MHz": 20.1}, "Zn": {"Vzz_1e21_V_per_m2": 8.38, "asymmetry": 0.29, "isotope": "67Zn", "quadrupole_coupling_size_MHz": 24.7, "highest_NQR_line_MHz": 7.3}, "Ga": {"Vzz_1e21_V_per_m2": 2.14, "asymmetry": 0.37, "Vzz_axis": "at 84° to its shortest bond (to Zn)", "isotope": "69Ga", "quadrupole_coupling_size_MHz": 8.84, "highest_NQR_line_MHz": 4.52}}}, "ground_state": {"method": "r²SCAN", "program": "dft", "energy_above_hull_meV_per_atom": 42, "magnetic_order": "none"}, "notes_on_the_results": {"notes": ["By Löwdin's projections, Ga's p orbital along the axis of Vzz holds 0.79 electrons, and the two across it 0.90 each on average. These counts move charge from anions to cations, so they compare only between sites with like neighbours, and to about 0.03 electron. In our tests an imbalance of under 0.2 electron followed the gradient poorly.", "At Ba1, Ba2 and Zn, a coarser mesh of k-points may change the gradient by up to a quarter, or by 0.04 × 10²¹ V/m² where it is small."]}, "run_times": {"this_property": ["r²SCAN single point with electric field gradients (6 atoms, 2,560 k-points): 26 s on 16 vCPUs (AMD EPYC).", "r²SCAN single point with electric field gradients (6 atoms, 1,215 k-points): 48 s on 4 vCPUs (AMD EPYC).", "r²SCAN single point (6 atoms, 576 k-points): 36 s on 4 vCPUs (AMD EPYC).", "Together these used 13 vCPU-minutes."]}}